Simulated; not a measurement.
{"property": "hyperfine couplings of a paramagnetic defect, as ESR and ENDOR would see them", "host": "diamond", "formula": "C", "defect": "Mo on a site of C", "symbol": "Mo_C", "charge": 1, "spin_S": "1/2", "method": "Every coupling is calculated by DFT, and not measured, in the plane-wave PAW program VASP 6.6.1 (a patched build), with the tensors as in Szász, Hornos, Marsman and Gali (Phys. Rev. B 88, 075202). Each is under its method's name: the screened hybrid HSE06; DD-PBE0, an unscreened hybrid with a share of 1/ε∞ = 0.173 of exact exchange (with ε∞ from r²SCAN in our DFT code); the meta-GGA r²SCAN; or the GGA PBEsol. With less exact exchange a trapped carrier tends to spread further. The cell has 216 sites, on r²SCAN's lattice from our DFT code, with the Γ point alone, a cutoff of 400 eV and the PAW files C and Mo_sv_GW. The starting structure and the spin came from an earlier search over sites, shapes and spins, in r²SCAN and HSE06 in our DFT code. That state was first relaxed more tightly in HSE06 in that program. HSE06 relaxed it at that spin, aiming at forces under 0.05 eV/Å. Each method was then made self-consistent at that one structure and spin, from HSE06's orbitals. The contact term includes VASP's perturbative term for the core's polarisation at C and Mo, which VASP finds with a GGA's potential in every method. The calculation is scalar-relativistic, with no spin–orbit coupling, and so has no g shift and no orbital term. It has no vibrations either. Nuclear spins, moments and abundances are from EasySpin's table, after Stone (IAEA INDC(NDS)-0658 and 0650).", "lab_check": "For transition-metal guests' own nuclei, the method missed its check against 28 measured couplings: HSE06's median error in a coupling's size was 39%, with 8 within 30%. DD-PBE0's was 39%, r²SCAN's 51% and PBEsol's 48%. Even the 16 d³ and d⁵ ions of V to Fe, which have little orbital moment, were all too small in size in HSE06, by 30 to 57%. The 5 d⁷ and d⁸ ions of Co, Ni and Cu, whose orbital term is left out, were all too large, by 15 to 216%. For nuclei other than transition-metal guests' own, the method passed its check against 73 measured couplings of 45 centres: HSE06's median error in a coupling's size was 7%, with 65 within 30%. DD-PBE0's was 7%, r²SCAN's 10% and PBEsol's 19%. HSE06's median error in 16 measured quadrupole couplings' sizes was 8%, and 58 of 71 centres had the point group of their source's model. Signs weren't checked, and many of the measured values were read from abstracts or from others' tables. Another 8 measured centres have no finished calculation.", "known_error": "In tests in HSE06 on a few centres, the largest coupling of the atom with the most spin changed by up to 7% in a cell twice as large (5 centres, in SiC, AlN, Si₃N₄ and HfO₂), by up to 3% with a higher cutoff and finer grids (9 centres), and by under 1% when relaxed further (10). In the first two of those tests, weaker couplings changed by up to 11% and 6%. All of those were at the Γ point. For five more centres in smaller cells of InGaZnO₄, In₂O₃ and ZnO, three of them at a mean-value point, the higher cutoff and finer grids changed none by over 4%. In narrower gaps the spin reaches further, and the errors are larger: for Se⁺ in Si, in PBEsol, 512 sites on a mesh changed the nearest Si's coupling by about 20%, and a weaker one by over a factor of two. Each PAW file was tested on a few small radicals or free ions, against all-electron X2C in PySCF in the same functional, with the coupling's operator by our own code. Each isotope below has VASP's error in a for the worst test with s-like spin, and for the worst with pure p or d spin, whose a comes from polarisation alone, where there was such a test. Those errors are percentages of the all-electron HSE06 value, and a positive one lies on the side away from zero. With p or d spin, much of r²SCAN's and PBEsol's difference from HSE06 in a is this error in the core's treatment, so b and the atoms' spins compare the functionals more fairly. The field gradients weren't tested in that way. Quadrupole couplings of B, Zn, Ga, Ge and In may be somewhat off. Searching 47 defects again, with three times the random moves, found a state that was over 0.1 eV lower at 5 of their 154 stable charges (3%), all in oxides.", "definitions": "Couplings are for H = S·A·I, with the state's whole spin S, and include the sign of the isotope's magnetic moment. The isotropic part a is the contact term. The axial part b is half of the dipolar principal value of largest size, so an axial tensor has a + 2b along its axis and a − b across it. At g = 2, 28.0 MHz splits a line by 1 mT. Vzz is the electric field gradient's principal value of largest size, and η is |Vxx − Vyy|/|Vzz|. In the methods other than HSE06, b and Vzz are from the principal values whose axes lie nearest to HSE06's. An atom's spin is the net spin, in electrons, of all the space that is nearer to it than to any other atom, so a vacancy's is shared among its neighbours. The parts by angular momentum are those within its PAW sphere, which misses much of a diffuse orbital and can take in some of a neighbour's. Places are in Å from the defect's middle. They and the axes are in the Cartesian frame of the primitive cell below. A small v is a vacancy.", "notes": ["Spin lies in the d shell of Mo. Except in high-spin d⁵ and octahedral d³, the missing orbital term can change its couplings by up to a factor of three, or even their sign.", "A list of an atom's neighbours stops at twelve, so more can lie within its range of lengths."], "structure_in_HSE06": {"in_words": "One Mo lies on a 4-fold site of C, with 12 C at 1.85 to 2.60 Å.", "atoms_as_element_x_y_z_spin": ["Mo 0.00 0.00 0.00 0.76", "C -1.06 1.10 -1.06 0.01", "C -1.06 -1.10 1.06 0.01", "C 1.06 -1.10 -1.06 0.01", "C 1.06 1.10 1.06 0.01"]}, "spin_on_all_atoms_by_element": {"HSE06": {"C": 0.24, "Mo": 0.76}, "DD-PBE0": {"C": 0.25, "Mo": 0.75}, "r²SCAN": {"C": 0.26, "Mo": 0.74}, "PBEsol": {"C": 0.29, "Mo": 0.71}}, "isotopes": {"⁹⁵Mo": {"I": "5/2", "γ/2π_MHz/T": -2.788, "Q_barn": -0.022, "natural_abundance_percent": 15.92, "tests_on_radicals": {"with pure d spin": {"all_electron_a_in_HSE06_MHz": 182, "VASP's_error_percent": {"HSE06": -7, "r²SCAN": -14, "PBEsol": -7}}}}, "¹³C": {"I": "1/2", "γ/2π_MHz/T": 10.708, "natural_abundance_percent": 1.07, "tests_on_radicals": {"with s-like spin": {"all_electron_a_in_HSE06_MHz": 288, "VASP's_error_percent": {"HSE06": 1, "r²SCAN": 9, "PBEsol": 5}}, "with pure p spin": {"all_electron_a_in_HSE06_MHz": 83.2, "VASP's_error_percent": {"HSE06": 5, "r²SCAN": 40, "PBEsol": 19}}, "VASP's_error_in_b_in_HSE06_percent": 3}}}, "about_the_shells": "No symmetry was imposed on the runs. The approximate point group has those of the crystal's operations that keep the nearby atoms within 0.07 Å (0.2 Å in a flexible network, if its bonds match), and the main spins and their couplings within 15%, in HSE06 or on a mesh if one was run. Spins and tensors are averaged over it, since the supercell and its k-point often have less symmetry than the defect. Where they split like nuclei by more than that, the group found is too low. A shell is the nuclei of one element that lie about as far from the defect's middle and whose principal values match within about 5% of the largest, by symmetry or by chance. Its values are their mean, and its place, neighbours and axis are those of one of them. Only the defect's own atoms, those with the most spin and the most strongly coupled are given, and none that lies nearly as close to the defect's image in the next cell. The values are for one frozen structure, whose spin can be gathered on fewer atoms than ESR finds. A real centre that hops or tunnels between like distortions shows their average, and one on another of the host's sites may differ.", "approximate_point_group": "D2d", "shells": [{"nucleus": "⁹⁵Mo", "count": 1, "role": "the defect's own and the one with the most spin in HSE06", "place_Å": "0.00 0.00 0.00", "neighbours": "12 C at 1.85 to 2.60 Å", "spin_on_each_atom": {"HSE06": 0.76, "DD-PBE0": 0.749, "r²SCAN": 0.743, "PBEsol": 0.711}, "spin_in_its_sphere_in_HSE06": {"s": 0.005, "p": -0.004, "d": 0.707}, "isotropic_a_MHz": {"HSE06": 55.2, "DD-PBE0": 54.0, "r²SCAN": 59.4}, "core's_part_of_a_in_HSE06_MHz": 15.1, "axial_b_MHz": {"HSE06": 29.1, "DD-PBE0": 28.9, "r²SCAN": 25.4, "PBEsol": 28.5}, "principal_values_in_HSE06_MHz": [113, 26.1, 26.1], "axis_of_b_in_HSE06": "0.00 1.00 0.00", "quadrupole_coupling_eQVzz/h_MHz": {"HSE06": -5.74, "DD-PBE0": -5.63, "r²SCAN": -5.27, "PBEsol": -5.27}, "η_in_HSE06": 0.0}, {"nucleus": "¹³C", "count": 8, "place_Å": "-1.83 1.84 -0.01", "from_the_nearest_atom_with_the_most_spin_Å": 2.6, "neighbours": "4 C at 1.50 to 1.56 Å", "spin_on_each_atom": {"HSE06": 0.017, "DD-PBE0": 0.017, "r²SCAN": 0.018, "PBEsol": 0.018}, "spin_in_its_sphere_in_HSE06": {"s": 0.004, "p": 0.01}, "isotropic_a_MHz": {"HSE06": 27.0, "DD-PBE0": 27.4, "r²SCAN": 30.2, "PBEsol": 29.4}, "core's_part_of_a_in_HSE06_MHz": -1.42, "axial_b_MHz": {"HSE06": 2.34, "DD-PBE0": 2.36, "r²SCAN": 2.45, "PBEsol": 2.4}, "principal_values_in_HSE06_MHz": [31.7, 24.7, 24.6], "axis_of_b_in_HSE06": "-0.58 0.75 0.31"}, {"nucleus": "¹³C", "count": 4, "place_Å": "-1.06 1.10 -1.06", "from_the_nearest_atom_with_the_most_spin_Å": 1.85, "neighbours": "3 C at 1.50 to 1.52 Å and 1 Mo at 1.85 Å", "spin_on_each_atom": {"HSE06": 0.014, "DD-PBE0": 0.015, "r²SCAN": 0.016, "PBEsol": 0.02}, "spin_in_its_sphere_in_HSE06": {"s": -0.002, "p": -0.013}, "isotropic_a_MHz": {"HSE06": -13.8, "DD-PBE0": -12.9, "r²SCAN": -11.9, "PBEsol": -10.4}, "core's_part_of_a_in_HSE06_MHz": 2.59, "axial_b_MHz": {"HSE06": -0.86, "DD-PBE0": -0.91, "r²SCAN": -1.01, "PBEsol": -1.08}, "principal_values_in_HSE06_MHz": [-15.5, -13.1, -12.8], "axis_of_b_in_HSE06": "0.58 0.57 0.58"}, {"nucleus": "¹³C", "count": 8, "place_Å": "0.89 -2.72 -2.71", "from_the_nearest_atom_with_the_most_spin_Å": 3.94, "neighbours": "4 C at 1.52 to 1.55 Å", "spin_on_each_atom": {"HSE06": 0.002, "DD-PBE0": 0.002, "r²SCAN": 0.003, "PBEsol": 0.003}, "spin_in_its_sphere_in_HSE06": {"p": 0.001}, "isotropic_a_MHz": {"HSE06": 1.82, "DD-PBE0": 1.91, "r²SCAN": 2.1, "PBEsol": 2.16}, "core's_part_of_a_in_HSE06_MHz": -0.21, "axial_b_MHz": {"HSE06": 0.53, "DD-PBE0": 0.55, "r²SCAN": 0.58, "PBEsol": 0.59}, "principal_values_in_HSE06_MHz": [2.88, 1.33, 1.26], "axis_of_b_in_HSE06": "-0.36 0.66 0.66"}, {"nucleus": "¹³C", "count": 8, "place_Å": "-2.68 0.89 0.88", "from_the_nearest_atom_with_the_most_spin_Å": 2.96, "neighbours": "4 C at 1.54 to 1.56 Å", "spin_on_each_atom": {"HSE06": 0.002, "DD-PBE0": 0.002, "r²SCAN": 0.002, "PBEsol": 0.003}, "isotropic_a_MHz": {"HSE06": 0.57, "DD-PBE0": 0.68, "r²SCAN": 0.69, "PBEsol": 0.9}, "core's_part_of_a_in_HSE06_MHz": 0.08, "axial_b_MHz": {"HSE06": 0.76, "DD-PBE0": 0.75, "r²SCAN": 0.75, "PBEsol": 0.73}, "principal_values_in_HSE06_MHz": [2.1, -0.28, -0.1], "axis_of_b_in_HSE06": "0.91 -0.31 -0.28"}, {"nucleus": "¹³C", "count": 4, "place_Å": "0.89 2.70 -0.89", "from_the_nearest_atom_with_the_most_spin_Å": 2.98, "neighbours": "4 C at 1.53 to 1.56 Å", "spin_on_each_atom": {"HSE06": -0.001, "DD-PBE0": -0.001, "r²SCAN": -0.001, "PBEsol": 0.0}, "spin_in_its_sphere_in_HSE06": {"p": -0.001}, "isotropic_a_MHz": {"HSE06": -1.36, "DD-PBE0": -1.32, "r²SCAN": -1.92, "PBEsol": -1.3}, "core's_part_of_a_in_HSE06_MHz": 0.17, "axial_b_MHz": {"HSE06": 0.6, "DD-PBE0": 0.59, "r²SCAN": 0.58, "PBEsol": 0.57}, "principal_values_in_HSE06_MHz": [-1.96, -1.95, -0.17], "axis_of_b_in_HSE06": "0.27 0.92 -0.27"}, {"nucleus": "¹³C", "count": 8, "place_Å": "3.58 -3.58 0.00", "from_the_nearest_atom_with_the_most_spin_Å": 5.06, "neighbours": "4 C at 1.52 to 1.54 Å", "spin_on_each_atom": {"HSE06": 0.001, "DD-PBE0": 0.001, "r²SCAN": 0.001, "PBEsol": 0.001}, "isotropic_a_MHz": {"HSE06": 1.13, "DD-PBE0": 1.19, "r²SCAN": 1.39, "PBEsol": 1.47}, "core's_part_of_a_in_HSE06_MHz": -0.03, "axial_b_MHz": {"HSE06": 0.17, "DD-PBE0": 0.18, "r²SCAN": 0.19, "PBEsol": 0.19}, "principal_values_in_HSE06_MHz": [1.47, 1.0, 0.91], "axis_of_b_in_HSE06": "-0.69 0.70 -0.20"}, {"nucleus": "¹³C", "count": 4, "place_Å": "-1.81 0.01 -1.81", "from_the_nearest_atom_with_the_most_spin_Å": 2.56, "neighbours": "4 C at 1.52 to 1.56 Å and 1 Mo at 2.56 Å", "spin_on_each_atom": {"HSE06": 0.002, "DD-PBE0": 0.002, "r²SCAN": 0.001, "PBEsol": 0.002}, "spin_in_its_sphere_in_HSE06": {"p": -0.001}, "isotropic_a_MHz": {"HSE06": -0.38, "DD-PBE0": -0.39, "r²SCAN": -0.02, "PBEsol": -0.39}, "core's_part_of_a_in_HSE06_MHz": 0.1, "axial_b_MHz": {"HSE06": 0.73, "DD-PBE0": 0.71, "r²SCAN": 0.62, "PBEsol": 0.66}, "principal_values_in_HSE06_MHz": [-1.42, 1.08, -0.78], "axis_of_b_in_HSE06": "0.71 -0.06 0.71"}], "agreement_between_methods": {"about": "Each is against HSE06. The overlap is 1 − Σ|s − s′|/Σ(|s| + |s′|) over all atoms, and is 1 where their spins are the same. The counts and the mean are over the shells above that have a principal value of 5 MHz or more in HSE06, and the mean is of the changes' sizes, in the principal value whose axis lies nearest to that of HSE06's largest.", "DD-PBE0": {"overlap_of_the_atoms'_spins": 0.99, "shells_with_the_same_sign_of_a": "3 of 3", "same_strongest_shell": true, "mean_change_in_the_largest_principal_value_percent": 3}, "r²SCAN": {"overlap_of_the_atoms'_spins": 0.97, "shells_with_the_same_sign_of_a": "3 of 3", "same_strongest_shell": true, "mean_change_in_the_largest_principal_value_percent": 8}, "PBEsol": {"overlap_of_the_atoms'_spins": 0.95, "shells_with_the_same_sign_of_a": "3 of 3", "same_strongest_shell": true, "mean_change_in_the_largest_principal_value_percent": 15}}, "host_crystal": {"space_group": "Fd-3m", "primitive_cell_Å": ["0.0000 1.7799 -1.7799", "-1.7799 -1.7799 0.0000", "0.0000 1.7799 1.7799"], "supercell_matrix": [[-3, 0, 3], [-3, 0, -3], [-3, -6, -3]], "nearest_image_Å": 10.7}, "run_times": ["a rough start in PBEsol or PBEsol+U, an HSE06 relaxation, and the couplings in HSE06 and then in the three other methods, in VASP (216 atoms): 3,062 s on 16 vCPUs (Intel Xeon)."]}